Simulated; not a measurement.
{"formula": "Mn20Si12C", "space_group": "P2/m", "property": "magnetic ground state among collinear orders", "method": {"name": "r²SCAN", "program": "dft", "known_error": "On metals of V to Ni other than oxides and halides in our tests, it told rightly whether a magnet has a net moment or is an antiferromagnet in 82 of 96, made strong magnets' net moments 14% too large on average, and gave moments to 13 of 22 that have no magnetic order. Its competing phases and elements may have used any of our builds. Put on one zero, their energies agreed within 0.13 meV per atom in nine of ten, but about one magnetic run in fifty ended in another state."}, "notes": ["The moments are spins alone, and a site's is that within a sphere whose radius is about 0.4 of its atom's shortest bond.", "A label such as Mn1 counts that element's sites, in the structure's order.", "Moments that are too large can reverse the polarisation's sign, as they do in iron.", "In our tests r²SCAN made most magnetic metals' net moments too large, a few by over half. A weak moment can be several times too large, and even a large one may not be real.", "r²SCAN's large moments on Mn made several metals' volumes over 5% too large in our tests."], "caution": "Some of these results are doubtful; see the notes after them.", "values": {"magnetic_order": "ferromagnetic", "kind_of_order_is_decided_in_this_method": true, "net_moment_μB_per_formula_unit": 52.97, "magnetisation_T": 1.53, "site_moments_μB": {"Mn1": 2.33, "Mn2": 2.29, "Mn3": 2.48, "Mn4": 2.08, "Mn5": 2.67, "Mn6": 3.26, "Mn7": 2.71, "Mn8": 3.24, "Si1": -0.16, "Si2": -0.17, "Si3": -0.16, "Si4": -0.16, "C": -0.33}, "spin_polarisation_at_fermi_level_percent": -21, "list_of_orders": [{"order": "parallel spins", "energy_meV_per_magnetic_atom": 0}, {"order": "spins opposed in none of the Mn5–Mn7 pairs at 2.86 Å, none of the Mn6–Mn8 pairs at 2.91 Å, none of the Mn2–Mn6 pairs at 2.92 Å and all of the Mn4–Mn8 pairs at 2.93 Å", "energy_meV_per_magnetic_atom": 34}, {"order": "spins opposed in none of the Mn5–Mn7 pairs at 2.86 Å, none of the Mn6–Mn8 pairs at 2.91 Å, all of the Mn2–Mn6 pairs at 2.92 Å and none of the Mn4–Mn8 pairs at 2.93 Å", "energy_meV_per_magnetic_atom": 44}]}, "structure": {"cell": {"a": 4.816, "b": 12.028, "c": 6.952, "beta": 90.02}, "sites": [["Mn", "2i", 0, 0.3303, 0], ["Mn", "2j", 0.5, 0.3358, 0], ["Mn", "2k", 0, 0.1643, 0.5], ["Mn", "2l", 0.5, 0.1687, 0.5], ["Mn", "2m", 0.2427, 0, 0.2367], ["Mn", "2n", 0.2546, 0.5, 0.7424], ["Mn", "4o", 0.2442, 0.1181, 0.8803], ["Mn", "4o", 0.2488, 0.3792, 0.3804], ["Si", "2m", 0.2656, 0, 0.5939], ["Si", "2n", 0.2427, 0.5, 0.1003], ["Si", "4o", 0.2515, 0.2985, 0.7015], ["Si", "4o", 0.2617, 0.2016, 0.2014], ["C", "1a", 0, 0, 0]], "relaxed_in": "r²SCAN", "starting_structure": "a calculated one from the Materials Project"}, "ground_state": {"method": "r²SCAN", "program": "dft", "energy_above_hull_meV_per_atom": 3}, "notes_on_the_results": {"notes": ["By their coarse meshes of k-points, the list's energies can be several meV off.", "The polarisation is averaged over about 0.1 eV, and is negative since it favours the minority spin.", "This is the lowest state found from 44 collinear starts. The list's distances and energies, per Mn, are from rougher runs with fewer k-points, on the structure relaxed from parallel spins. With the two compared states relaxed and with the full k-points, the best other state lies 30 meV per Mn higher. The list leaves out further states, from +45 up."]}}